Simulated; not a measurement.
{"formula": "Ni6OF11", "space_group": "Cm", "property": "refractive index and optical absorption", "method": {"name": "r²SCAN+U by independent particles, moved to HSE06's gap, without excitons, local fields, phonons or spin–orbit coupling", "program": "dft", "known_error": "We have no test on magnets, and in our tests on 54 other crystals with direct gaps over 1.2 eV, it missed the refractive index measured below the gap by 3% on average."}, "notes": ["In a magnet one shift for all transitions is crude, and those within an ion's own shell, which colour many such crystals, are missing.", "The onsets share the error of HSE06's gap. In our tests on 44 magnetic insulators of 3d metals, HSE06 missed the measured gap, mostly an edge of absorption, by 0.7 eV on average, and was usually too wide.", "The remaining notes are on the crystal's structure and ground state.", "In our tests on five chlorides and bromides, the gap in r²SCAN with a U was up to 1.5 eV too narrow. We have tested no fluoride, whose gap may be several eV too narrow.", "r²SCAN+U can choose the wrong magnetic order, or give one to a crystal that really has none."], "values": {"refractive_index_at_long_wavelengths": 1.61, "electronic_permittivity": 2.6, "refractive_index_at_589_nm": 1.65, "refractive_index_at_589_nm_by_polarisation": {"along b": 1.57, "at 43° from a": 1.67, "at 22° from c": 1.69}, "birefringence_at_long_wavelengths": 0.09, "birefringence_at_589_nm": 0.12, "abbe_number": 21, "onset_of_direct_absorption_at_1_per_μm_eV": 3.45, "onset_above_band_gap_eV": 0.53, "onset_of_direct_absorption_at_10_per_μm_eV": 3.58, "direct_absorption_at_589_nm_per_μm": 0, "efficiency_of_an_ideal_solar_cell_0.5_μm_thick_by_direct_absorption_percent": 1.3}, "structure": {"cell": {"a": 8.975, "b": 6.62, "c": 7.227, "beta": 111.82}, "sites": [["Ni", "2a", 0, 0, 0], ["Ni", "2a", 0.0019, 0, 0.4866], ["Ni", "2a", 0.3234, 0, 0.3275], ["Ni", "2a", 0.3318, 0, 0.8248], ["Ni", "2a", 0.6631, 0, 0.1583], ["Ni", "2a", 0.6675, 0, 0.6576], ["O", "2a", 0.0978, 0, 0.2887], ["F", "2a", 0.2317, 0, 0.0268], ["F", "2a", 0.4349, 0, 0.6249], ["F", "2a", 0.5578, 0, 0.3582], ["F", "2a", 0.7655, 0, 0.9564], ["F", "2a", 0.9021, 0, 0.6958], ["F", "4b", 0.1662, 0.1979, 0.6577], ["F", "4b", 0.3288, 0.3038, 0.3269], ["F", "4b", 0.4981, 0.1974, 0.9911]], "relaxed_in": "r²SCAN+U (U = 2.4 eV on Ni)", "starting_structure": "a calculated one from the Materials Project"}, "ground_state": {"method": "r²SCAN+U", "program": "dft", "energy_above_hull_meV_per_atom": 34, "magnetic_order": "antiferromagnetic"}, "notes_on_the_results": {"notes": ["Every transition is moved up by 1.48 eV, which makes the least direct gap 2.99 eV, as in HSE06. The band gap in HSE06 is 2.92 eV, and without phonons nothing is absorbed between the two. The calculated cell, of 36 atoms, is nearly 6 copies of a smaller one, whose bands it folds together, so the least direct gap here may be an indirect gap of that smaller cell.", "The transition across r²SCAN+U's least direct gap is forbidden or nearly so: its Kane energy 2|p|²/m is under 0.01 eV. No transition at that point up to 3.0 eV higher has a mean Kane energy of 1 eV.", "Direct absorption that is under 1 per μm, but can still matter in a thick piece, begins at the least direct gap of 2.99 eV.", "Some polarisation reaches 1 per μm at 3.43 eV, and at 3.56 eV all of them do, a spread of 0.12 eV. The first polarisation lies at 51° from c and the last along b, 90° apart.", "Up to 10 eV, the mean ε₂, smoothed by 0.1 eV, has peaks of 1.4 at 3.7 eV and 1.1 at 7.1 eV.", "Sunlight (AM1.5G) offers 2.3 mA/cm² above the band gap of 2.92 eV, of which a film 500 nm thick on a mirror, with no reflection at its front, absorbs 0.6 by direct transitions. With only the radiative loss of a perfect absorber with that gap, a film's efficiency would be 1.3%."]}, "run_times": {"this_property": ["HSE06 single point with band energies (36 atoms, 30 k-points, bands at 6 k-points, spin-polarised): 2.1 min on 32 vCPUs (AMD EPYC).", "r²SCAN+U single point with independent-particle optics (36 atoms, 98 k-points, 344 bands, k·p interpolation between the k-points, spin-polarised): 4.2 min on 16 vCPUs (AMD EPYC).", "r²SCAN+U single point with independent-particle optics (36 atoms, 98 k-points, 1 k-point for the optics, 108 empty bands, spin-polarised): 4.8 min on 16 vCPUs (AMD EPYC).", "Together these used 3.6 vCPU-hours."]}}